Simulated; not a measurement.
{"formula": "VRu3Si2", "space_group": "P4/mmm", "property": "electric field gradients and quadrupole couplings", "method": {"name": "r²SCAN", "program": "dft", "known_error": "In our tests on 74 crystals, none a known magnet or with a U, 83 quadrupole couplings lay typically 10% from the measured ones, but small ones can be far off, and in four salts with nearly degenerate d orbitals Fe's Mössbauer splittings were mostly 1.6 to 3 times too large."}, "notes": ["The gradients are for atoms at rest. Vzz is the tensor's principal value of largest size. A coupling is the size of eQVzz/h, for the isotope's tabulated quadrupole moment Q (Stone, IAEA, INDC(NDS)-0833, 2021). A site's number counts its element's sites in the structure's order.", "The gradients are those of the magnetic state, whose order, uneven filling of the orbitals or slight distortion can give a site a gradient or an asymmetry that the structure's symmetry forbids. Where it makes a site's atoms differ, the largest is given. An NQR line leaves out the hyperfine field of that order, which would split it.", "The remaining notes are on the crystal's structure and ground state.", "r²SCAN can give a metal moments that are too large, or that the real one lacks, and can choose the wrong order."], "caution": "Some of these results are doubtful; see the notes after them.", "structure": {"cell": {"a": 2.921, "c": 8.937}, "sites": [["V", "1a", 0, 0, 0], ["Ru", "1d", 0.5, 0.5, 0.5], ["Ru", "2h", 0.5, 0.5, 0.1785], ["Si", "2g", 0, 0, 0.335]], "relaxed_in": "r²SCAN", "starting_structure": "a calculated one from the Alexandria database"}, "values": {"sites": {"V": {"Vzz_1e21_V_per_m2": 2.61, "asymmetry": 0.0, "Vzz_axis": "along c", "isotope": "51V", "quadrupole_coupling_size_MHz": 3.28, "highest_NQR_line_MHz": 0.702}, "Ru1": {"Vzz_1e21_V_per_m2": -2.07, "asymmetry": 0.0, "isotope": "101Ru", "quadrupole_coupling_size_MHz": 23.0, "highest_NQR_line_MHz": 6.91}, "Ru2": {"Vzz_1e21_V_per_m2": 0.28, "asymmetry": 0.0, "isotope": "101Ru", "quadrupole_coupling_size_MHz": 3.13, "highest_NQR_line_MHz": 0.939}, "Si": {"Vzz_1e21_V_per_m2": -0.92, "asymmetry": 0.0}}}, "ground_state": {"method": "r²SCAN", "program": "dft", "energy_above_hull_meV_per_atom": 63, "magnetic_order": "ferromagnetic", "kind_of_order_is_decided_in_this_method": false}, "notes_on_the_results": {"notes": ["By Löwdin's projections, V's d orbitals hold 3.78 electrons, and dxy + dx²−y² − (dxz + dyz)/2 − dz² is +0.07, with z along the axis of Vzz. These counts move charge from anions to cations, so they compare only between sites with like neighbours, and to about 0.03 electron. A positive imbalance makes Vzz more positive, but uneven p orbitals, which aren't counted, often outweigh it.", "At Ru1, Ru2 and Si, a coarser mesh of k-points may change the gradient by up to a quarter, or by 0.04 × 10²¹ V/m² where it is small.", "The remaining notes are on the crystal's structure and ground state.", "The magnetic order is undecided, since the lowest states are too close to rank with confidence."]}, "run_times": {"this_property": ["r²SCAN single point with electric field gradients, 2 runs (6 atoms, spin-polarised): 35 s (2,420 k-points) and 41 s (5,292 k-points) on 16 vCPUs (AMD EPYC).", "r²SCAN single point (6 atoms, 1,152 k-points, spin-polarised): 55 s on 4 vCPUs (AMD EPYC).", "Together these used 24 vCPU-minutes."]}}